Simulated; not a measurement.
{"formula": "K3VO3S", "space_group": "P2_1/m", "property": "Seebeck coefficient against doping and temperature", "of": {"carriers": "holes"}, "method": {"name": "Boltzmann equation at a constant relaxation time, on r²SCAN's bands with spin–orbit coupling", "program": "The DFT code and BoltzTraP2 26.3.1", "known_error": "In our only tests with gaps over 1 eV in r²SCAN, on three oxides and TiCoSb, whose gaps reach 2.2 eV, it fell short of all 14 measured coefficients, typically by a third. Our checks add no k-points between the lines that a note describes, so a value can occasionally be off by several times what they show, above all where many bands cross near an edge, as in a supercell."}, "notes": ["Each mass is that of one parabolic band with as many holes and the same conductivity or Seebeck coefficient.", "The values without an axis are for grains of all orientations side by side. In so low a symmetry the axes are the conductivity's principal ones, which are found anew at each doping and temperature.", "While one sign of carrier conducts, the coefficient depends on how the relaxation time changes with energy, and not on its length. The second set of values has scattering in proportion to the density of states, which in doped crystals missed measurements by more, nearly always falling short, and sometimes had the wrong sign.", "Doping only moves the Fermi level in the static crystal's bands, which is crude at 10²¹ per cm³. Phonon drag and polarons are left out, and whether the crystal can be so doped or so heated isn't calculated.", "The remaining notes are on the crystal's structure and ground state.", "In a chromate or an alkali metal's vanadate, the gap in r²SCAN can be too wide, as four were by 15 to 23% in our tests."], "caution": "Some of these results are doubtful; see the notes after them.", "values": {"net_doping_per_cm3": [1e+18, 1e+19, 1e+20, 1e+21], "seebeck_coefficient_microvolt_per_K": {"300 K": [765, 566, 368, 166], "600 K": [800, 601, 402, 200], "900 K": [818, 620, 421, 220]}, "seebeck_coefficient_with_scattering_by_density_of_states_microvolt_per_K": {"300 K": [770, 572, 374, 175], "600 K": [806, 607, 408, 206], "900 K": [823, 624, 425, 224]}, "seebeck_coefficient_by_axis_microvolt_per_K": {"best conducting": {"300 K": [758, 559, 360, 157], "600 K": [792, 593, 394, 192], "900 K": [812, 614, 415, 214]}, "second": {"300 K": [776, 577, 379, 178], "600 K": [806, 608, 409, 208], "900 K": [828, 629, 431, 231]}, "third": {"300 K": [798, 600, 403, 218], "600 K": [835, 636, 437, 231], "900 K": [834, 636, 437, 231]}}, "conductivity_over_relaxation_time_1e18_per_ohm_m_s": {"300 K": [0.0021, 0.021, 0.21, 1.9], "600 K": [0.0016, 0.016, 0.16, 1.5], "900 K": [0.0013, 0.013, 0.13, 1.2]}, "conductivity_over_relaxation_time_by_axis_1e18_per_ohm_m_s": {"best conducting": {"300 K": [0.0045, 0.045, 0.44, 4.1], "600 K": [0.0032, 0.032, 0.32, 3.0], "900 K": [0.0025, 0.025, 0.25, 2.3]}, "second": {"300 K": [0.0012, 0.012, 0.12, 1.2], "600 K": [0.001, 0.01, 0.1, 0.97], "900 K": [0.00083, 0.0083, 0.083, 0.79]}, "third": {"300 K": [0.00052, 0.0052, 0.052, 0.51], "600 K": [0.00056, 0.0056, 0.056, 0.56], "900 K": [0.0005, 0.005, 0.049, 0.48]}}, "fermi_level_below_the_valence_band_top_eV": {"300 K": [-0.18, -0.12, -0.06, 0.01], "600 K": [-0.4, -0.28, -0.16, -0.03], "900 K": [-0.63, -0.45, -0.27, -0.09]}, "conductivity_mass_in_electron_masses": {"300 K": [14, 14, 14, 15], "600 K": [18, 18, 18, 19], "900 K": [22, 22, 22, 24]}, "seebeck_mass_in_electron_masses": {"300 K": [8.2, 8.2, 8.1, 7.1], "600 K": [5.3, 5.3, 5.3, 4.8], "900 K": [4.1, 4.1, 4.1, 3.8]}, "highest_power_factor_over_relaxation_time_1e10_W_per_m_K2_s": {"300 K": 5.5, "600 K": 6.0, "900 K": 5.8}, "doping_at_that_power_factor_per_cm3": {"300 K": 8e+20, "600 K": 1e+21, "900 K": 1e+21}, "seebeck_coefficient_at_that_power_factor_microvolt_per_K": {"300 K": 187, "600 K": 200, "900 K": 220}, "gap_of_these_bands_eV": 3.41}, "structure": {"cell": {"a": 6.595, "b": 5.872, "c": 8.77, "beta": 103.12}, "sites": [["K", "2e", 0.1865, 0.25, 0.0313], ["K", "2e", 0.2551, 0.25, 0.4996], ["K", "2e", 0.7194, 0.25, 0.223], ["V", "2e", 0.8019, 0.25, 0.709], ["O", "2e", 0.6891, 0.25, 0.5157], ["O", "4f", 0.0485, 0.5161, 0.2425], ["S", "2e", 0.5556, 0.25, 0.8475]], "relaxed_in": "r²SCAN", "starting_structure": "a calculated one from the Materials Project"}, "ground_state": {"method": "r²SCAN", "program": "dft", "energy_above_hull_meV_per_atom": 0, "magnetic_order": "none"}, "notes_on_the_results": {"notes": ["The holes are so heavy that they may hop rather than move in bands, which the calculation assumes.", "The bands have a gap of 3.41 eV, against a gap of 3.41 eV without spin–orbit coupling.", "Within 0.3 eV of their top, the valence bands have maxima at the zone-boundary point k = (0.5, 0, −0.5) (one valley), at the zone-boundary point k = (0.5, 0.5, 0) (one valley, 0.06 eV lower) and at a point near k = (0, 0.18, 0) (2 valleys, 0.24 eV lower). Here k is in the reciprocal axes of the conventional cell. Valleys with a barrier of under 15 meV between them count as one. Where two bands cross, the interpolation can make the crossing look like a valley.", "The sums count the calculated bands' states within 1.2 eV of the band edges, with BoltzTraP2's limit on the Fermi function's argument (fd._FD_XMAX) set to 60. For the second set, our script finds the mean squared velocity at each energy in bins of 0.005 meV, on up to eight randomly shifted k-meshes.", "BoltzTraP2 interpolated the bands from 181 k-points that symmetry leaves distinct, and misses further points near the edges by about 1 meV. The crystal's lattice planes lie up to 8.5 Å apart, so each k-point near a band edge was put on a line of 12 across the zone, at right angles to those planes. As a check, the sums were repeated with lines of half as many, and with a Fourier series that is smoother from one line to the next, each time with other random shifts. That changes the given tables of Seebeck coefficients and conductivities by 1% or less, with a coefficient's size taken as at least 86 μV/K and at most 500.", "The highest power factor is sought among the dopings of 10¹⁷ to 10²¹ per cm³ that give the coefficient the carriers' own sign, and leave the Fermi level within 0.5 eV of the gap. At 600 and 900 K it is still rising at one of those limits."]}, "run_times": {"this_property": ["r²SCAN+SOC single point with band energies, 2 runs (16 atoms, 36 k-points): 21 s (bands at 39 k-points) and 22 s (bands at 49 k-points) on 16 vCPUs (AMD EPYC).", "r²SCAN+SOC single point with band energies (16 atoms, 36 k-points, bands at 139 k-points): 79 s on 16 vCPUs (Intel Xeon).", "BoltzTraP2, band interpolation and Boltzmann transport, 3 runs (16 atoms, 13 bands): from 12 s (94 irreducible k-points) to 20 s (181 irreducible k-points) on 4 vCPUs (AMD EPYC), summing to 50 s.", "BoltzTraP2, band interpolation and search for valleys (16 atoms, 13 bands, 48 irreducible k-points): 2 s on 4 vCPUs (Intel Xeon).", "Together these used 36 vCPU-minutes."]}}